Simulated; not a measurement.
{"formula": "SrSbS2F", "space_group": "P-1", "property": "point defect", "of": {"defect": "F on S's site", "site": ["S", "2i", 0.2186, 0.9615, 0.1909]}, "method": {"name": "DD-RSH-CAM supercell at one k-point, with the atoms held where r²SCAN+rVV10 left them after a search in PBEsol, and corrected for its size", "program": "VASP 6.6.1, with our DFT code for the band gap and the permittivities, and pydefect 0.10.1 for the correction"}, "notes": ["Charges from +1 to −1 were calculated, in a supercell of 80 atoms whose images lie 11.7 Å apart. There, at one mean-value k-point, away from Γ, VASP relaxed 13 defect structures with PBEsol, and then, with r²SCAN+rVV10, the best at each charge that the defect held. A relaxation stops, often at its first step in the second functional, once it is predicted to gain under 4 meV more in the first or 8 meV in the second, and that gain is counted. One that runs out of steps may have up to 50 meV left. The size correction (after Kumagai and Oba) uses a static permittivity of 10.0 to 14.3 by axis. Of three sites it is on the one that is lowest at a charge of +1, by 0.08 and 0.70 eV in PBEsol. Its other charges were started only there, and on another site its levels may differ. Of the four sites that S has, only three were calculated.", "VASP then ran DD-RSH-CAM on three of the defect's structures and on the perfect cell, with the atoms held. Those are the states that were stable in r²SCAN or might become so, and the hybrid hasn't tested any other charge. The valence-band top is the perfect cell's highest level, moved by r²SCAN's step from its k-point to the true top, and the gap of 2.5 eV is DD-RSH-CAM's by our DFT code. These values leave out spin–orbit coupling, which hardly changes the ground state's gap. DD-RSH-CAM's share of exact exchange falls from 100% at short range to 17% at long range, which is the inverse of the crystal's electronic permittivity, and is half way between at 0.4 Å.", "Only the nearest neighbours are listed, so longer bonds may be left out.", "In our tests on seven alkali halides, DD-RSH-CAM's gap was within 0.45 eV of the measured one in five, and 0.8 and 1.3 eV too wide in the two fluorides. So this gap may be too wide, and levels may lie nearer one edge or both than is given.", "The remaining notes are on the crystal's structure and ground state.", "The gap in r²SCAN+rVV10 is typically 20 to 30% too narrow, by our tests."], "caution": "Some of these results are doubtful; see the notes after them.", "values": {"host_band_gap_eV": 2.45, "stable_charges": [1, -1], "transition_levels": [{"charges": "+1/-1", "above_valence_band_eV": 2.17, "below_conduction_band_eV": 0.28}]}, "structure": {"cell": {"a": 5.785, "b": 5.857, "c": 13.34, "alpha": 85.58, "beta": 86.12, "gamma": 89.84}, "sites": [["Sr", "2i", 0.2318, 0.4792, 0.106], ["Sr", "2i", 0.2682, 0.0162, 0.8939], ["Sb", "2i", 0.2295, 0.9635, 0.3688], ["Sb", "2i", 0.2735, 0.5975, 0.6318], ["S", "2i", 0.1599, 0.3813, 0.3772], ["S", "2i", 0.2186, 0.9615, 0.1909], ["S", "2i", 0.2809, 0.5278, 0.8093], ["S", "2i", 0.335, 0.0203, 0.6291], ["F", "2i", 0.0001, 0.2489, 0.9993], ["F", "2i", 0.5, 0.2516, 0.9992]], "relaxed_in": "r²SCAN+rVV10", "starting_structure": "a calculated one from the Open Quantum Materials Database"}, "ground_state": {"method": "r²SCAN+rVV10", "program": "our DFT code", "energy_above_hull_meV_per_atom": 0, "magnetic_order": "none"}, "notes_on_the_results": {"notes": ["As the Fermi level rises through the gap, the defect's charge goes from +1 to −1. (+1/−1) lies 2.17 eV above the valence-band top and 0.28 eV below the conduction-band bottom. It takes more than one electron at once (negative U), and there the charge 0 lies 0.20 eV higher.", "Counting from the valence-band top, the study from r²SCAN+rVV10's energies, in HSE06's gap of 2.1 eV, has (+1/0) at 1.83 eV; (0/−1) at 1.86 eV. That puts (+1/0) 0.23 eV and (0/−1) 0.19 eV below HSE06's conduction-band bottom. That study's energy at a charge of 0 isn't plain r²SCAN's, whose self-interaction tends to spread a carrier. The trapped electron's energy is taken from its orbital, as calculated in the same structure without that carrier. Not all of that study's levels are settled.", "At a charge of +1, it has 1 Sb at 2.09 Å and 2 Sr at 2.94 Å, where S had 1 Sb at 2.38 Å and 4 Sr at 3.10 to 3.15 Å (of which 2 Sr are now 3.58 to 3.64 Å away), and lies 0.5 Å off the site. At a charge of −1, it has 1 Sb at 2.11 Å and 2 Sr at 2.89 to 2.98 Å, where S had 1 Sb at 2.38 Å and 4 Sr at 3.10 to 3.15 Å (of which 2 Sr are now 3.44 to 3.48 Å away), and lies 0.4 Å off the site, and one S atom has moved 0.9 Å off its site.", "At a charge of −1, DD-RSH-CAM leaves a force of 0.8 eV/Å, net of any in the perfect cell, on an atom, so that state might gain up to some tenths of an eV by relaxing."], "on_the_method": {"known_error": "This sort of defect wasn't checked systematically, but donors' levels deeper than 0.1 eV were 0.4 eV from measured ones on average, and anion vacancies' 0.2 eV."}}, "run_times": {"this_property": ["Our DFT code, r²SCAN DFPT permittivity and Born charges with their ground state (20 atoms, 36 k-points, further k-points of its own for the field's response): 3.3 min on 16 vCPUs (Intel Xeon).", "Our DFT code, RPA@r²SCAN dielectric matrix at one q-point with its ground state (20 atoms, 2 k-points, 1,876 empty bands, 150 eV screening cutoff): 98 s on 16 vCPUs (Intel Xeon).", "Our DFT code, DD-RSH-CAM single point (20 atoms, 24 k-points): 2.0 min on 32 vCPUs (Intel Xeon).", "Our DFT code, DD-RSH-CAM's screened stand-in single point with band energies (20 atoms, 24 k-points, bands at 3 k-points): 2.5 min on 32 vCPUs (Intel Xeon).", "Our DFT code, r²SCAN single point (20 atoms, 24 k-points): 19 s on 4 vCPUs (AMD EPYC).", "Our DFT code, r²SCAN single point (20 atoms, 100 k-points): 16 s on 16 vCPUs (AMD EPYC).", "Our DFT code, r²SCAN single point with band energies, 3 runs (20 atoms, 24 k-points): from 8 s (bands at 15 k-points) to 13 s (bands at 70 k-points) on 16 vCPUs (AMD EPYC), summing to 33 s.", "Our DFT code, HSE06 single point with band energies (20 atoms, 24 k-points, bands at 3 k-points): 2.0 min on 32 vCPUs (Intel Xeon).", "Our DFT code, r²SCAN single point with band energies (20 atoms, 50 k-points, bands at 4 k-points): 13 s on 16 vCPUs (Intel Xeon).", "Our DFT code, r²SCAN DFPT Γ-point phonons, permittivity and Born charges with their ground state (20 atoms, 36 k-points, further k-points of its own for the field's response): 4.0 min on 16 vCPUs (Intel Xeon).", "pydefect, finite-size charge corrections, 16 runs: 2 to 3 s each on 4 vCPUs, summing to 37 s.", "Its runs, timed or not, include those on the perfect crystal, and the semilocal search for the defect's structures."]}}